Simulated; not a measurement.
{"step": "MoNBr2* + H* → MoNBr* + HBr*", "face": "β-Mo₂N(001)", "about": "Part of a network of reactions for the thermal atomic layer deposition of Mo2N on itself. The slab was cut from the crystal at rev-vdW-DF2's lattice (a = 4.244, c = 7.987 Å), and is 10.3 Å thick, with its lowest 67% of atoms held and Mo and N outermost. In rev-vdW-DF2 it had the lowest surface energy of 12 endings with the film's own formula, of 8 low-index faces that aren't polar, each in its smallest cell. In rev-vdW-DF2's tests of this slab with Cl, CO and an adatom, a finer k-mesh than the energies' moved an energy of adsorption by up to 0.03 eV (1.3%), a wider cell (where the site was the same) by 0.01 eV (0.4%), and more held layers by 0.01 eV (0.6%), where the percentages are of those energies' mean size. In rev-vdW-DF2 3.5% of the bulk crystal's phonon modes are imaginary, down to 125i cm⁻¹, so it may distort, though this slab didn't. By that functional's static energies this ending would take up more N wherever the film is stable, so a lone fragment here binds to a face that would probably be partly covered. Vibrations are taken on a rigid slab, so by the reduced mass the stretch of a bond to one of its N, other than H's, can be a quarter or more too low. The film is taken to be this form of the crystal, though it may grow in another, or be amorphous.", "method": "Plane-wave PAW DFT in our DFT code. rev-vdW-DF2 made the structures and vibrations, from starts that learned potentials proposed, and r²SCAN+rVV10, optB88-vdW and RPBE are single points on those structures. optB88-vdW is close kin to rev-vdW-DF2, so their agreement shows little, and RPBE has no dispersion, so it binds large fragments too weakly. A star marks what is adsorbed. Each fragment is alone in its cell on a clean face, where a film that grows is crowded and rough. Energies are electronic, with no zero-point energy unless they say so. The slab is Mo72N36, with its lowest 72 atoms held, in a cell of 1.08 nm² by 27.5 Å, with a dipole correction. Its k-mesh is 2×2 shifted for structures and 3×3 shifted for energies, which are extrapolated from a Gaussian smearing of 0.2 eV. Each energy had a search for lower electronic states. rev-vdW-DF2's also tested for a magnet, and the other methods have spin only where it found one. Wavenumbers are with the slab held still, so by the reduced mass the stretch of a bond to one of its atoms is too low, by up to about half where that atom is much the lighter. Reactants and products are each at their lowest found, and apart, from runs that aren't among those timed here. Atoms count as bonded within 1.22 times the sum of their covalent radii plus 0.1 Å, and hollows of different stacking aren't told apart.", "search": "The learned potential PET-MAD began 36 scans and 80 guesses with the bonds half made, and refined the lowest. Another learned potential climbed from 32 copies of the lowest tops. DFT tried 2 of the lowest paths, and a lower one may exist. Moves between sites and conformers are taken to be faster than the step. One calculator jumped between all these structures, which is the likely cause of any warning on its trajectory's energy.", "known_errors": ["Against 15 barriers of small molecules on Ru, Rh, Ir and NiAl, derived from measurements (three are those of functionals that match molecular beams, one of them RPBE), the mean absolute error was 0.41 eV (46% of the mean size) in rev-vdW-DF2, 0.50 (55%) in r²SCAN+rVV10, 0.35 (39%) in optB88-vdW and 0.16 (18%) in RPBE. On average rev-vdW-DF2 put the 7 from the gas 0.56 eV (77%) too low, the 5 splittings on the surface 0.29 eV (31%) too low and the 3 recombinations 0.28 eV (22%) too high. In rev-vdW-DF2, 29 differences between them of over 0.2 eV (0.87 on average) were 58% off, and 86% had the right sign. So rev-vdW-DF2 missed our pass mark (0.2 eV and 25%, with differences under 50% off and 85% right in sign). RPBE met it. Trends between faces are barely tested. No measured case had a halogen, a precursor or a large ligand, or was on Mo or a silicide.", "In all 26 whole reactions that were checked against tabulated enthalpies (of metal halides, carbonyls and RuO₄), all four methods put the way from the gaseous precursor to the film too far uphill, by a mean 1.6 to 1.9 eV a molecule (47% to 57% of the mean size). Their spread doesn't show this error, and how it's shared among the steps is unknown.", "A random 162 steps were searched again on PET-MAD alone, about three times as hard and from another seed. In rev-vdW-DF2 its top was over 0.1 eV lower (about 14% of a typical barrier) in 24, and that much higher in 11. Only 10 of the lower ones were converged saddles that lead to the products, and those were at most 0.5 eV lower.", "As a test of the program alone, VASP made r²SCAN+rVV10 single points on the same structures for 1099 steps of smaller fragments without spin. Its barriers differed from our DFT code's by a mean 0.004 eV (0.6% of their mean size), and by at most 0.03."], "outcome": "On the lowest proposed path DFT found no saddle, and its products relaxed straight back to the reactants. The path may rise further, so the barrier is a lower bound for it. The top is no stationary point: DFT relaxed it with its reacting coordinates held where PET-MAD's path was highest, and with springs on any other bond within the adsorbate that was about to part.", "top_above_the_reactants_eV": {"r²SCAN+rVV10": 2.62, "optB88-vdW": 2.43, "RPBE": 2.37}, "reaction_energy_eV": {"rev-vdW-DF2": 1.74, "r²SCAN+rVV10": 1.85, "optB88-vdW": 1.71, "RPBE": 1.62, "range": "0.23 eV, 13% of their mean size (0.14 eV without RPBE)", "signs": "agree"}, "rates": {"about": "By transition-state theory, at kT/h over the highest in free energy of the top and the two sides, with no tunnelling, diffusion or count of equivalent paths. Where two fragments meet, a constant is per site, and is to be multiplied by both coverages. The adsorbate's atoms vibrate harmonically on a rigid slab, with imaginary modes and those under 50 cm⁻¹ raised to that, which understates the entropy of what is loosely bound.", "forward": {"rev-vdW-DF2_zero_point_change_to_the_top_eV": -0.06, "rev-vdW-DF2_prefactor_over_the_top_at_300_°C_per_s": "4.4e+13", "log10_rate_constant_per_s": {"r²SCAN+rVV10": [-13.7, -8.9, -5.5], "optB88-vdW": [-11.7, -7.2, -4.1], "RPBE": [-11.0, -6.7, -3.6], "range_without_RPBE": [2.0, 1.7, 1.4]}}, "backward": {"rev-vdW-DF2_zero_point_change_to_the_top_eV": -0.1, "rev-vdW-DF2_prefactor_over_the_top_at_300_°C_per_s": "8.3e+12", "log10_rate_constant_per_s": {"rev-vdW-DF2": [6.3, 7.5, 8.4], "r²SCAN+rVV10": [5.7, 7.0, 7.9], "optB88-vdW": [6.2, 7.4, 8.3], "RPBE": [5.9, 7.2, 8.1], "range": [0.6, 0.5, 0.5], "range_without_RPBE": [0.6, 0.5, 0.5]}}}, "in_rev-vdW-DF2": {"apart": {"MoNBr2*": "Mo to 4 Mo; Br to 1 Mo (×2); N to 1 Mo", "H*": "H to 4 Mo", "MoNBr*": "Mo to 4 Mo; Br to 1 Mo; N to 1 Mo", "HBr*": "Br to 1 Mo"}, "along_the_path": {"before": {"eV_against_the_top_on_the_structures_mesh": -2.02, "parting_Mo1–Br2_Å": 2.77, "forming_Br2–H5_Å": 3.66, "bonded": "Mo to 3 Mo and 1 N; Br to 1 Mo (×2); N to 2 Mo; H to 4 Mo"}, "top": {"eV_against_the_top_on_the_structures_mesh": 0.0, "parting_Mo1–Br2_Å": 4.54, "forming_Br2–H5_Å": 1.59, "bonded": "Mo to 2 Mo and 1 N; Br to 2 Mo; N to 2 Mo; H to 2 Mo"}}, "at_the_top": {"bonds_to_the_slab_Å": {"Mo1–N(s)": [2.19], "Mo1–Mo(s)": [2.38, 2.64], "Br2–Mo(s)": [2.77, 3.06], "N4–Mo(s)": [1.99, 2.18], "H5–Mo(s)": [2.04, 2.12]}, "own_bonds_Å": {"Mo1–Br3": 2.45, "Mo1–N4": 1.89, "Br2–H5": 1.59}, "bader_charge_e": -1.02, "bader_charges_e": {"Mo1": 1.05, "Br2": -0.32, "Br3": -0.52, "N4": -1.16, "H5": -0.06}, "work_function_eV": {"clean": 4.15, "with_it": 4.84}, "d_band_centre_of_the_bonded_atoms_when_clean_eV": -0.28, "largest_move_of_a_slab_atom_Å": 0.19, "wavenumbers_cm-1": "374i 110i 17 30 73 99 120 146 158 233 271 296 453 657 1102", "structure_Å": "Mo1 0.00 0.00 1.64; Br2 0.51 4.47 2.17; Br3 1.17 -0.16 3.78; N4 -0.98 -1.53 1.12; H5 -0.37 4.12 0.89; Mo(s) 1.25 0.10 -0.38; N(s) -0.39 1.56 0.15; Mo(s) -1.88 -0.06 -0.21; Mo(s) 1.19 6.09 -0.33; Mo(s) 1.07 3.18 -0.21; Mo(s) -1.76 -2.80 -0.20; Mo(s) -1.83 3.11 -0.27"}}, "run_times": ["a search for a fragment's poses with the learned potential PET-MAD (112 atoms): 674 s on 16 vCPUs (AMD EPYC).", "a search for a step's saddles with the learned potential PET-MAD (113 atoms): 2,134 s on 16 vCPUs (AMD EPYC).", "rev-vdW-DF2 search for a saddle and its ends in our DFT code, with the learned potential PET-MAD choosing the steps (113 atoms): 5,830 s on 16 vCPUs (Intel Xeon).", "rev-vdW-DF2 relaxation of a slab in our DFT code (108 atoms): 56 s on 16 vCPUs (AMD EPYC).", "rev-vdW-DF2 single point on a slab in our DFT code, with a search for lower electronic states, 3 runs (108 to 113 atoms): 31 to 1,487 s each on 16 vCPUs (AMD EPYC, Intel Xeon).", "r²SCAN+rVV10 single point on a slab in our DFT code, with a search for lower electronic states, 2 runs (108 to 113 atoms): 227 to 657 s each on 16 vCPUs (AMD EPYC, Intel Xeon).", "optB88-vdW single point on a slab in our DFT code, with a search for lower electronic states, 2 runs (108 to 113 atoms): 95 to 144 s each on 16 vCPUs (Intel Xeon).", "RPBE single point on a slab in our DFT code, with a search for lower electronic states, 2 runs (108 to 113 atoms): 74 to 122 s each on 16 vCPUs (AMD EPYC, Intel Xeon).", "searches for saddles and their ends with a learned potential, and not DFT (113 atoms): 41 s on one shared H100.", "rev-vdW-DF2 force constants of an adsorbate by finite differences in our DFT code (113 atoms): 1,112 s on 16 vCPUs (Intel Xeon)."]}